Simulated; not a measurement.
{"formula": "Rb2NaInH6", "space_group": "Fm-3m", "property": "relaxed structure and formation energy", "method": {"name": "r²SCAN", "program": "dft", "known_error": "On compounds other than oxides and halides in our tests, it missed measured formation enthalpies by 0.06 eV per atom and volumes by 1.6% on average. Its competing phases and elements may have used any of our builds. Put on one zero, their energies agreed within 0.13 meV per atom in nine of ten, but about one magnetic run in fifty ended in another state."}, "notes": ["A learned potential took the relaxation's first steps, and DFT finished it. No distortion of lower symmetry was looked for, except any that an order of spins or orbitals brings, so the crystal may be unstable against one.", "The hull is built from a list of measured and predicted phases of these elements, in the same method. Most of those were relaxed by a learned potential and then loosely by DFT, which in a few left the potential's cell as it was.", "The formation energy leaves out zero-point energy, which matters with so much hydrogen.", "The formation energy is relative to bcc Rb, bcc Na, tetragonal In and H₂ molecules.", "Our list of phases has no other structure of this formula, so none was compared.", "The gap in r²SCAN is typically 20 to 30% too narrow, by our tests."], "structure": {"cell": {"a": 8.577}, "sites": [["Rb", "8c", 0.25, 0.25, 0.25], ["Na", "4a", 0, 0, 0], ["In", "4b", 0.5, 0.5, 0.5], ["H", "24e", 0.2712, 0, 0]], "relaxed_in": "r²SCAN", "before_relaxation": {"source": "a calculated one from the Alexandria database", "space_group": "Fm-3m", "cell": {"a": 8.58}, "sites": [["Rb", "8c", 0.25, 0.25, 0.25], ["Na", "4a", 0, 0, 0], ["In", "4b", 0.5, 0.5, 0.5], ["H", "24e", 0.27, 0, 0]]}}, "values": {"formation_energy_eV_per_atom": -0.201, "energy_above_hull_meV_per_atom": 4, "cohesive_energy_eV_per_atom": 2.1, "band_gap_eV": 1.72, "gap_is_direct": false, "least_direct_gap_eV": 2.11, "density_g_per_cm3": 3.31, "volume_Å3_per_atom": 15.78, "magnetic_order": "none", "dimensions_of_bonding": 3, "is_polar": false, "nearest_neighbours_Å": {"In–H": 1.96, "Na–H": 2.33, "Rb–H": 3.04}, "neighbours": {"Rb": "12 H at 3.04 Å [RbH₁₂ cuboctahedron]", "Na": "6 H at 2.33 Å [NaH₆ octahedron]", "In": "6 H at 1.96 Å [InH₆ octahedron]", "H": "1 In at 1.96 Å, 1 Na at 2.33 Å and 4 Rb at 3.04 Å"}, "shortest_distances_of_other_pairs_Å": {"Rb–Na": 3.71, "Rb–In": 3.71}, "lowest_mixture_of_other_formulas": [{"formula": "RbInH2", "space_group": "Cmcm", "share_of_atoms": 0.4, "formation_energy_eV_per_atom": -0.24, "structure_is_from": "OQMD"}, {"formula": "NaH", "space_group": "Fm-3m", "share_of_atoms": 0.2, "formation_energy_eV_per_atom": -0.288, "structure_is_from": "the Materials Project"}, {"formula": "RbH", "space_group": "Fm-3m", "share_of_atoms": 0.2, "formation_energy_eV_per_atom": -0.257, "structure_is_from": "the Materials Project"}, {"formula": "H2", "share_of_atoms": 0.2}], "energy_above_that_mixture_meV_per_atom": 4}, "notes_on_the_results": {"notes": ["Through its 6 H, Na shares corners with 6 In. Through its 6 H, In shares corners with 6 Na. That count leaves out Rb.", "The relaxed crystal is itself among the listed phases, one from Alexandria.", "No moments survive from a start with parallel spins.", "The band gap is indirect, from X to Γ. The least direct gap lies at Γ."]}, "run_times": {"relaxation_and_ground_state": ["The learned potential PET-MAD, first guess at the structure, which DFT may not use (10 atoms): 10 s on 4 vCPUs (AMD EPYC).", "r²SCAN single point, 2 runs (10 atoms): 7 s (6×6×6 k-mesh) and 8 s (4×4×4 k-mesh, spin-polarised) on 4 vCPUs (Intel Xeon).", "r²SCAN relaxation (10 atoms, 4×4×4 k-mesh, 4 steps): 9 s on 4 vCPUs (Intel Xeon).", "r²SCAN single point with band energies, 3 runs (10 atoms, 4×4×4 k-mesh): from 4 s (bands at 11 k-points) to 8 s (bands at 6 k-points) on 4 vCPUs (Intel Xeon), summing to 20 s.", "Together these used 3.6 vCPU-minutes."]}}